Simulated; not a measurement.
{"formula": "C9H10ClNO5S", "space_group": "P-1", "property": "Bader charges", "method": {"name": "r²SCAN+rVV10, with Bader's analysis of the density", "program": "our DFT code", "known_error": "In our tests on over 100 crystals, our DFT code's and VASP's mean charges of an element differed by 0.01 e in the median, and by about 0.3 e at most, in perchlorates, where our DFT code's match a calculation with all the electrons."}, "notes": ["Sites are numbered by element in the order of the structure's list, and are given only where an element's atoms differ by 0.05 e or more.", "A Bader charge is not an oxidation state: in a salt it's usually smaller, and in an alloy it also counts how the atoms share the space.", "Our own script averages the atoms' charges, and gives any maximum of the density on a bond between two like atoms of a non-metal or metalloid to those atoms."], "caution": "The crystal's structure or ground state is in some doubt; see the notes after the results.", "structure": {"cell": {"a": 5.39, "b": 10.299, "c": 10.427, "alpha": 74.06, "beta": 80.21, "gamma": 83.88}, "sites": [["C", "2i", 0.0839, 0.3584, 0.399], ["C", "2i", 0.0969, 0.8734, 0.4171], ["C", "2i", 0.1004, 0.1855, 0.6107], ["C", "2i", 0.1106, 0.7073, 0.6265], ["C", "2i", 0.185, 0.4861, 0.3058], ["C", "2i", 0.1863, 0.302, 0.5184], ["C", "2i", 0.204, 0.8225, 0.5339], ["C", "2i", 0.2605, 0.8459, 0.0045], ["C", "2i", 0.3314, 0.3284, 0.9976], ["H", "2i", 0.1575, 0.9264, 0.0447], ["H", "2i", 0.183, 0.144, 0.702], ["H", "2i", 0.1593, 0.372, 0.9566], ["H", "2i", 0.1635, 0.7523, 0.0406], ["H", "2i", 0.2919, 0.2929, 0.1071], ["H", "2i", 0.2953, 0.8783, 0.8946], ["H", "2i", 0.3352, 0.3525, 0.539], ["H", "2i", 0.3567, 0.8715, 0.5527], ["H", "2i", 0.3831, 0.6334, 0.297], ["H", "2i", 0.4775, 0.4009, 0.9653], ["O", "2i", 0.0973, 0.0425, 0.2189], ["O", "2i", 0.1518, 0.5276, 0.1882], ["O", "2i", 0.3157, 0.5479, 0.3647], ["O", "2i", 0.3858, 0.0386, 0.341], ["O", "2i", 0.5, 0.7665, 0.2178], ["N", "2i", 0.2008, 0.9932, 0.319], ["S", "2i", 0.4415, 0.184, 0.9351], ["Cl", "2i", 0.253, 0.6506, 0.7698]], "relaxed_in": "r²SCAN+rVV10", "starting_structure": "a measured one from the Crystallography Open Database"}, "values": {"mean_charges_e": {"C": 0.19, "H": 0.16, "O": -0.96, "N": 0.38, "S": 1.26, "Cl": -0.2}, "charges_of_unlike_sites_e": {"C1": 0.02, "C2": 0.22, "C3": 0.04, "C4": 0.09, "C5": 1.71, "C6": 0.01, "C7": 0.05, "C8": -0.21, "C9": -0.2, "H1": 0.08, "H2": 0.14, "H3": 0.11, "H4": 0.09, "H5": 0.09, "H6": 0.1, "H7": 0.12, "H8": 0.15, "H9": 0.66, "H10": 0.09, "O1": -0.49, "O2": -1.24, "O3": -1.23, "O4": -0.49, "O5": -1.34}, "mean_basin_volumes_Å3": {"C": 9.6, "H": 5.3, "O": 16.6, "N": 6.7, "S": 15.9, "Cl": 27.6}}, "ground_state": {"method": "r²SCAN+rVV10", "program": "our DFT code", "energy_above_hull_meV_per_atom": 357, "magnetic_order": "none"}, "notes_on_the_results": {"notes": ["The remaining notes are on the crystal's structure and ground state.", "In our tests on crystals of molecules, so narrow a gap in r²SCAN+rVV10 was typically 25 to 40% narrower than HSE06's, which may itself be too narrow."]}, "run_times": {"this_property": ["Our DFT code, r²SCAN+rVV10 single point with Bader charges (54 atoms, 84 k-points): 86 s on 16 vCPUs (Intel Xeon)."]}}